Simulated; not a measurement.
{"material": "amorphous N₅₅Si₄₅ at 2.714 g/cm³", "nominal_atomic_percent": {"N": 55.0, "Si": 45.0}, "how_its_cells_were_made": "Learned potentials (NEPs) cooled 6 melts of about 100 atoms (starting temperature 4400 to 4900 K) at 7.8 to 130 K/ps, at the stated density. Of several coolings of each, the amorphous one of lowest energy was annealed by the learned potential PET-MAD. The amorphous ones were 4 from NEP89 and 1 from the NEP fitted to PBEsol. VASP, in r²SCAN+rVV10 without spin, then relaxed each glass's atoms at 0 K. Springs hindered gas molecules from forming while it was hot. The density is an input. So fast a quench leaves far more dangling bonds than a real film has, and the composition may really crystallise or unmix.", "remarks": ["Some of these results are doubtful; see the notes after them."], "cell": "Number 3 of 5. One cell's values scatter about the glass's.", "atoms_in_the_cell": {"N": 54, "Si": 44}, "structure": {"method": "A learned potential's quench, last relaxed in r²SCAN+rVV10 by our DFT code.", "cubic_cell_side_angstrom": 10.682, "positions_angstrom": {"N": [[5.13, 9.0, 0.44], [7.68, 5.82, 5.55], [4.52, 0.81, 5.64], [1.9, 0.96, 6.7], [9.41, 9.91, 8.22], [7.93, 7.49, 7.81], [3.93, 3.16, 1.77], [3.51, 3.41, 6.43], [1.96, 1.77, 0.68], [4.97, 3.9, 10.06], [9.44, 7.15, 1.72], [9.0, 5.94, 9.8], [2.91, 7.49, 10.14], [8.07, 1.76, 9.56], [3.87, 0.34, 2.51], [0.12, 8.23, 10.08], [7.37, 1.1, 3.93], [1.44, 6.84, 1.64], [10.14, 1.02, 10.67], [5.79, 6.58, 9.83], [2.05, 6.09, 5.94], [4.99, 5.47, 5.7], [2.41, 4.64, 10.48], [10.09, 7.4, 6.03], [2.63, 5.1, 3.49], [3.34, 8.25, 2.76], [2.83, 2.31, 8.95], [4.7, 1.08, 10.57], [4.26, 6.05, 1.34], [10.06, 1.97, 7.52], [1.49, 9.66, 1.33], [2.22, 10.16, 4.46], [1.32, 8.83, 7.22], [3.98, 10.41, 8.29], [6.09, 9.36, 2.82], [7.77, 1.01, 6.7], [9.0, 3.1, 5.1], [9.54, 4.9, 7.31], [2.73, 2.25, 4.17], [10.58, 5.46, 3.78], [10.27, 10.3, 5.6], [3.72, 5.63, 8.19], [7.8, 10.48, 1.37], [0.94, 6.15, 8.45], [1.37, 10.56, 9.33], [6.66, 5.06, 8.09], [6.62, 10.22, 8.85], [6.26, 3.25, 5.62], [0.1, 3.54, 9.58], [7.94, 8.32, 10.29], [0.9, 3.63, 5.66], [8.46, 8.9, 3.84], [5.55, 2.08, 8.01], [0.49, 8.26, 3.7]], "Si": [[4.92, 2.36, 6.4], [3.45, 0.7, 4.2], [2.51, 0.71, 8.33], [9.8, 2.13, 9.24], [9.89, 8.75, 4.81], [8.51, 0.81, 0.28], [7.96, 9.01, 8.68], [1.54, 8.1, 0.43], [2.16, 2.51, 5.83], [3.51, 5.21, 6.53], [3.62, 1.52, 1.24], [9.37, 7.39, 0.02], [1.74, 3.1, 10.11], [2.97, 6.52, 2.42], [4.56, 9.42, 2.27], [4.55, 7.31, 0.09], [0.97, 7.12, 6.87], [9.36, 3.91, 3.39], [1.05, 0.36, 0.32], [5.04, 10.28, 9.69], [5.46, 4.43, 4.3], [3.94, 4.46, 0.65], [4.68, 9.96, 6.66], [7.41, 6.42, 9.09], [6.99, 8.92, 1.1], [7.45, 10.31, 3.26], [7.99, 7.56, 2.68], [9.4, 0.42, 6.91], [7.65, 2.05, 5.22], [1.28, 5.09, 4.69], [3.52, 3.6, 3.38], [8.82, 6.45, 6.63], [10.01, 3.43, 6.42], [1.82, 9.16, 3.07], [4.53, 2.39, 9.37], [6.49, 4.98, 6.41], [7.57, 5.5, 3.8], [1.3, 10.18, 5.96], [7.02, 1.18, 8.25], [2.42, 5.98, 9.3], [0.36, 9.31, 8.69], [5.21, 5.2, 8.96], [0.09, 6.82, 2.73], [10.25, 5.11, 8.87]]}}, "density": {"method": "It's an input.", "g_per_cm3": 2.71}, "pressure": {"method": "The static pressure at that density, in r²SCAN+rVV10 by our DFT code.", "known_error": "It was within 1.5 GPa of VASP's in 19 films. It depends on the quench, and isn't a prediction of a deposited film's stress.", "gpa": -7.3}, "thermal_conductivity": {"method": "Calculated by the harmonic theory of Allen and Feldman, in r²SCAN+rVV10 without spin, by our plane-wave PAW DFT code. That relaxed the cell's atoms again at its volume, to 0.003 eV/Å, and found its force constants by perturbation theory, at 500 eV and the k-point (¼, ¼, ¼). They were interpolated to 4×4×4 wavevectors, with the long-ranged forces of the Born charges. A mode's diffusivity sums its couplings to the others by the heat flux, and we gave that sum's delta function a Gaussian's standard deviation of 1.8 meV, which is four spacings of the lower half of the modes. The modes have Bose–Einstein statistics, and the structure is frozen at every temperature. Anharmonicity, the long free paths of sound waves, any electrons' heat and a film's interfaces are left out.", "known_error": "It failed its check, and can read far too low. For 17 films of silicon nitride, silicon and carbon at room temperature, it gave a median 0.7 of the measured value, and 0.4 to 1.0 for eight in ten. It told them apart no better than one constant does. Hydrogenated silicon came out at a third of the measured value, and a bulk diamond-like carbon at under a tenth. Three carbon films read 0.8 to 1.5 at room temperature, and 0.4 to 0.9 at 100 K.", "cautions": ["Some of these results are doubtful; see the notes after them."], "at_300_k_w_per_m_k": 1.24, "along_x_y_and_z_at_300_k_w_per_m_k": [1.26, 1.27, 1.21], "by_temperature_w_per_m_k": {"100 K": 0.452, "150 K": 0.735, "200 K": 0.955, "250 K": 1.12, "300 K": 1.24, "400 K": 1.41, "500 K": 1.51, "600 K": 1.57}, "notes_on_the_results": {"cautions": ["In this cell, the Bragg reflections are near or over our limit for a glass, so there may be some crystalline order.", "In this cell, halving or doubling the Gaussian changes the value at 100 K by 20%."]}}, "dielectric_response": {"method": "Perturbation theory in r²SCAN+rVV10 by our DFT code, on a shifted 2×2×2 mesh, with the ions' part from the harmonic modes at Γ. One soft mode can dominate that part in a cell.", "known_error": "These weren't checked against measurements, and defect levels in a quenched cell's gap can inflate them. In 16 cells the electronic constant was a median 7% above that of a method in VASP, and the static one 11%.", "electronic_dielectric_constant": 4.37, "static_dielectric_constant": 8.47, "mean_born_charges_e": {"N": -2.51, "Si": 3.08}}, "notes_on_the_results": {"remarks": ["1 of the 6 melts ended with crystallites or stacked layers, and is left out."]}, "run_times": ["r²SCAN+rVV10 relaxation, perturbation theory with a field and Allen–Feldman sums in our DFT code (98 atoms): 752 s on 16 vCPUs (AMD EPYC)."]}